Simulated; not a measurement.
{"formula": "Zn2P2O7", "space_group": "C2/m", "property": "elastic stiffness", "method": {"name": "r²SCAN, from the stresses under strains of about 1% with the atoms relaxed, at 0 K", "program": "dft", "known_error": "In our tests of r²SCAN on semiconductors and insulators without moments, the bulk modulus was typically 6% from the measured one (167 crystals), and the shear modulus 4%, mostly too high (57)."}, "notes": ["The constants are the independent ones, in Voigt's notation, with x along a and y in the plane of a and b.", "The remaining notes are on the crystal's structure and ground state.", "A real form can lie above another if it is made at high pressure or temperature. DFT can also misrank two forms, as r²SCAN puts rutile above anatase, and hcp Co above bcc.", "The gap in r²SCAN is typically 20 to 30% too narrow, by our tests."], "values": {"bulk_modulus_GPa": null, "shear_modulus_GPa": null, "young_modulus_GPa": null, "poisson_ratio": null, "elastically_stable": false, "elastic_constants_GPa": {"C11": 219, "C12": 73.7, "C13": 101, "C22": 239, "C23": 133, "C33": 234, "C44": 80.7, "C55": 64.3, "C66": -5.0, "C15": 29.8, "C25": 19.4, "C35": 24.2, "C46": -24.1}, "density_g_per_cm3": 4.28}, "measured": ["Measured on Zn2P2O7 (α, C2/c): density 4.1 g/cm³ (directly measured density)."], "structure": {"cell": {"a": 6.564, "b": 8.264, "c": 4.512, "beta": 104.86}, "sites": [["Zn", "4g", 0, 0.3094, 0], ["P", "4i", 0.2157, 0, 0.4071], ["O", "2c", 0, 0, 0.5], ["O", "4i", 0.382, 0, 0.7136], ["O", "8j", 0.2224, 0.153, 0.222]], "relaxed_in": "r²SCAN", "starting_structure": "a calculated one from the Materials Project"}, "ground_state": {"method": "r²SCAN", "program": "dft", "energy_above_hull_meV_per_atom": 10, "magnetic_order": "none"}, "notes_on_the_results": {"notes": ["The crystal is mechanically unstable, and has no moduli: a strain in the proportions ε₄ = 0.3, ε₆ = 1 lowers its energy.", "The remaining notes are on the crystal's structure and ground state.", "The crystal lies 10 meV per atom above another structure of this formula, one from the Materials Project in space group Pbcm."]}, "run_times": {"this_property": ["r²SCAN relaxation in a fixed cell for the elastic constants, 9 runs (11 atoms, 200 k-points): from 5 s (1 step) to 14 s (6 steps) on 16 vCPUs (AMD EPYC), summing to 1.7 min."]}}